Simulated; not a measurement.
{"formula": "BaPt2SbAs", "space_group": "P2_1/m", "property": "plasma frequency and Fermi velocity", "method": {"name": "r²SCAN", "program": "The DFT code and BoltzTraP2 26.3.1", "known_error": "In our tests on 28 metals, its plasma frequencies missed the measured ones by 13% in the median and were mostly too high, most of all in the magnets Fe and FeSn, at 1.7 and 2.6 times the measured."}, "notes": ["BoltzTraP2 interpolated the bands from 5104 irreducible k-points. The sums over the Fermi surface are at 300 K, without spin–orbit coupling. The plasma frequency is Drude's, unscreened. All electrons are taken to have one mean free path λ, which isn't calculated. Correlations that make electrons heavier are left out."], "values": {"plasma_frequency_eV": 4.1, "rms_fermi_velocity_1e5_m_per_s": 5.53, "resistivity_times_mean_free_path_1e-16_ohm_m2": 17.8, "lowest_plasma_frequency_eV": 1.99, "highest_plasma_frequency_eV": 4.93, "resistivity_times_mean_free_path_along_best_axis_1e-16_ohm_m2": 12.6, "resistivity_times_mean_free_path_along_worst_axis_1e-16_ohm_m2": 66.6}, "structure": {"cell": {"a": 4.73, "b": 4.665, "c": 10.316, "beta": 91.62}, "sites": [["Ba", "2e", 0.2423, 0.25, 0.2621], ["Pt", "2e", 0.254, 0.25, 0.6004], ["Pt", "2e", 0.8027, 0.25, 0.0025], ["Sb", "2e", 0.2874, 0.25, 0.8726], ["As", "2e", 0.7504, 0.25, 0.5002]], "relaxed_in": "r²SCAN", "starting_structure": "a calculated one from the Open Quantum Materials Database"}, "ground_state": {"method": "r²SCAN", "program": "dft", "energy_above_hull_meV_per_atom": 0, "magnetic_order": "none"}, "notes_on_the_results": {"notes": ["The plasma frequency is 4.93 eV along b, 4.70 along a and 1.99 normal to the ab plane, with a root mean square of 4.10. On their own k-mesh, these sums have 0.48 states per eV and atom at the Fermi level.", "The resistivity times λ is 12.6 × 10⁻¹⁶ Ω m² along b, 13.4 along a and 66.6 normal to the ab plane, with a harmonic mean of 17.8."]}, "run_times": {"this_property": ["r²SCAN single point with band energies, 13 runs (10 atoms, 196 k-points): from 7 s (bands at 261 k-points) to 46 s (bands at 1,276 k-points) on 16 vCPUs (AMD EPYC), summing to 6.4 min.", "BoltzTraP2, band interpolation and Boltzmann transport, 4 runs (10 atoms, 5 bands): from 3 s (261 irreducible k-points) to 19 s (1,810 irreducible k-points) on 4 vCPUs (AMD EPYC), summing to 34 s.", "BoltzTraP2, band interpolation and Boltzmann transport (10 atoms, 5 bands, 5,104 irreducible k-points): 66 s on 32 vCPUs (AMD EPYC).", "Together these used 2.3 vCPU-hours."]}}